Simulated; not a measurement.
{"formula": "Tl2ScPuSe4", "space_group": "P2/m", "property": "altermagnetism and spin splitting", "method": {"name": "r²SCAN+rVV10", "program": "dft", "known_error": "Its classing of a given order agreed with a second analysis for all 137 antiferromagnets in our tests, so it is as sure as the calculated order and structure."}, "notes": ["The values leave out spin–orbit coupling.", "The remaining notes are on the crystal's structure and ground state.", "A partly filled 5f shell has several states in r²SCAN, and a calculation can end in one that is up to 0.1 eV per atom above the lowest, with another gap and another ranking of the magnetic orders.", "The moments on plutonium are the spins alone, without the orbital moment, which opposes the spin and is usually as large or larger. The real moments on plutonium, and their order, may be quite different, or they may vanish. With five 5f electrons plutonium's real moment is about 1 μB at most, and with six it is zero, so a larger spin here doesn't mean a larger real moment.", "r²SCAN puts the filled 5f levels of plutonium too high and the empty ones too low, so the real gap may be much wider than r²SCAN's.", "With spin–orbit coupling a gap in r²SCAN+rVV10 is usually too narrow, so it needn't be nearer the real one than the gap without.", "r²SCAN+rVV10 can choose the wrong magnetic order, or give one to a crystal that really has none."], "values": {"is_altermagnet": false, "largest_spin_moment_within_a_sphere_μB": 4.8}, "structure": {"cell": {"a": 7.142, "b": 4.074, "c": 7.969, "beta": 106.84}, "sites": [["Tl", "1a", 0, 0, 0], ["Tl", "1e", 0.5, 0.5, 0], ["Sc", "1f", 0, 0.5, 0.5], ["Pu", "1g", 0.5, 0, 0.5], ["Se", "2m", 0.2172, 0, 0.6984], ["Se", "2n", 0.2479, 0.5, 0.2946]], "relaxed_in": "r²SCAN+rVV10", "starting_structure": "a calculated one from the Alexandria database"}, "ground_state": {"method": "r²SCAN+rVV10", "program": "dft", "energy_above_hull_meV_per_atom": 13, "magnetic_order": "antiferromagnetic"}, "notes_on_the_results": {"notes": ["In the calculated order, spins are parallel out to 4.07 Å, and opposed in all of the Pu–Pu pairs at 7.14 Å and in none at 7.97 Å. The real crystal's pattern can be another.", "It isn't an altermagnet, since a translation takes one spin's atoms to the other's, which makes the two spins' bands the same at every k-point. None of the orders that were searched is one."]}}